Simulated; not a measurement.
{"material": "amorphous Be₀.₆Tb₀.₄O₁.₂ on GaN", "family": "amorphous insulators on GaN and silicon carbide", "design": {"channel": "GaN", "host": "Be", "guest": "Tb", "share": 0.4, "nitrogen": 0}, "what": "one periodic stack of amorphous Be₀.₆Tb₀.₄O₁.₂ and GaN(0001), with two interfaces", "formula": "Be33Ga120Tb22H18N120O75", "method": "Quenched from the melt with the learned potential PET-MAD, and partly relaxed in r²SCAN (our DFT code) with the channel's inner planes held. The barriers use this stack's line-up, HSE06 edges for the channel, and dielectric-dependent PBE0 edges for the vibrating glass. The channel is two mirrored halves, whose backs are capped with hydrogen and face each other across a gap.", "check_against_measurements": {"summary": "Barriers for holes were compared with 18 photoemission values from three groups, mostly of simple oxides on GaN. A change of insulator within one group's values was 0.63 eV off, against 1.03 eV for predicting no change, but among the metal oxides alone it was hardly better than predicting no change. Barriers for electrons failed the same check (1.6 eV off, no better than no change), and oxynitrides, the interface's own dipole and the other properties are unchecked.", "properties": {"barrier for holes": {"bar": "missed, with an error in a change of 0.63 eV, where 0.5 was allowed and predicting no change gives 1.03", "least_change_taken_as_resolved": "0.65 eV"}}, "failed": {"barrier for electrons": "an error in a change of 1.63 eV, against a bar of 0.50 and 1.60 for predicting no change"}}, "known_limit": "Against 12 measured cases on GaN and SiC, ten of this method's conduction edges were within about 0.8 eV, as often high as low. MgO's was about 3 eV too low, and that of an oxide of Al and Ti 1.5 eV too high. So a change in the barrier for electrons between insulators was no better than predicting none. Where our DFT code holds a lanthanide's 4f shell in the core, it uses pslibrary's PAW files with an added f projector. That projector was set by agreement with VASP, so a repeat in VASP isn't wholly independent.", "caveats": ["The learned potential treated Tb as Y. DFT has Tb with its 4f shell in the core, so the edges leave out any 4f levels.", "By our own rule, a cell is partly crystallised if its cations' strongest Bragg peak is over half a perfect crystal's. Glassy ones have 0.15 to 0.4 of it, and some lie between.", "The hybrid's gaps of these glasses can miss those of real films by about 2 eV either way. Silica's is 9.9 eV against a measured 8.9 (Afanas'ev and Stesmans, 2000), and MgO's barriers on GaN are 2.3 eV for holes and 0.1 for electrons, against a measured 1.2 and 2.8 (Supardan and colleagues, 2019)."], "quench_ps": 14.1, "partly_crystallised": false, "strongest_bragg_peak_of_the_cations": 0.179, "barriers_ev": {"electrons": 1.626, "holes": 1.57}, "r2scan_gap_at_one_k_point_ev": 2.214, "largest_force_left_ev_angstrom": 0.101, "structure_from_learned_potential": {"lattice_angstrom": [[9.567, 5.524, 0.0], [-9.567, 5.524, 0.0], [0.0, 0.0, 44.43]], "sites_fractional": [["Ga", 0.9992, 0.4988, 0.6333], ["Ga", 0.1624, 0.8287, 0.6309], ["Ga", 0.9992, 0.9996, 0.6321], ["Ga", 0.1646, 0.3284, 0.6303], ["Ga", 0.3292, 0.6622, 0.632], ["Ga", 0.3262, 0.1611, 0.6332], ["Ga", 0.4988, 0.498, 0.6322], ["Ga", 0.6648, 0.8299, 0.6319], ["Ga", 0.493, 0.9974, 0.6299], ["Ga", 0.6593, 0.3273, 0.6297], ["Ga", 0.8322, 0.6589, 0.6316], ["Ga", 0.8254, 0.1644, 0.6325], ["N", 0.1631, 0.6622, 0.6167], ["N", 0.3268, 0.9972, 0.6164], ["N", 0.1642, 0.1622, 0.6162], ["N", 0.3328, 0.4984, 0.6174], ["N", 0.4969, 0.8301, 0.6181], ["N", 0.4917, 0.328, 0.6171], ["N", 0.6669, 0.6638, 0.6174], ["N", 0.831, 0.9995, 0.618], ["N", 0.6603, 0.1621, 0.6155], ["N", 0.8308, 0.493, 0.6173], ["N", 0.9957, 0.8299, 0.6175], ["N", 0.996, 0.3314, 0.6183], ["Ga", 0.1661, 0.6659, 0.5732], ["Ga", 0.3323, 0.0003, 0.573], ["Ga", 0.1668, 0.1657, 0.573], ["Ga", 0.3337, 0.5, 0.5734], ["Ga", 0.4996, 0.8328, 0.5735], ["Ga", 0.498, 0.3321, 0.5733], ["Ga", 0.6668, 0.6661, 0.5734], ["Ga", 0.8334, 0.0004, 0.5737], ["Ga", 0.6662, 0.1661, 0.5725], ["Ga", 0.8336, 0.4992, 0.5732], ["Ga", 0.9996, 0.8333, 0.5734], ["Ga", 0.9991, 0.3333, 0.5738], ["N", 0.0, 0.5, 0.5586], ["N", 0.1667, 0.8333, 0.5586], ["N", 0.0, 0.0, 0.5586], ["N", 0.1667, 0.3333, 0.5586], ["N", 0.3333, 0.6667, 0.5586], ["N", 0.3333, 0.1667, 0.5586], ["N", 0.5, 0.5, 0.5586], ["N", 0.6667, 0.8333, 0.5586], ["N", 0.5, 0.0, 0.5586], ["N", 0.6667, 0.3333, 0.5586], ["N", 0.8333, 0.6667, 0.5586], ["N", 0.8333, 0.1667, 0.5586], ["Ga", 0.0, 0.5, 0.5146], ["Ga", 0.1667, 0.8333, 0.5146], ["Ga", 0.0, 0.0, 0.5146], ["Ga", 0.1667, 0.3333, 0.5146], ["Ga", 0.3333, 0.6667, 0.5146], ["Ga", 0.3333, 0.1667, 0.5146], ["Ga", 0.5, 0.5, 0.5146], ["Ga", 0.6667, 0.8333, 0.5146], ["Ga", 0.5, 0.0, 0.5146], ["Ga", 0.6667, 0.3333, 0.5146], ["Ga", 0.8333, 0.6667, 0.5146], ["Ga", 0.8333, 0.1667, 0.5146], ["N", 0.1667, 0.6667, 0.5002], ["N", 0.3333, 1.0, 0.5002], ["N", 0.1667, 0.1667, 0.5002], ["N", 0.3333, 0.5, 0.5002], ["N", 0.5, 0.8333, 0.5002], ["N", 0.5, 0.3333, 0.5002], ["N", 0.6667, 0.6667, 0.5002], ["N", 0.8333, 1.0, 0.5002], ["N", 0.6667, 0.1667, 0.5002], ["N", 0.8333, 0.5, 0.5002], ["N", 0.0, 0.8333, 0.5002], ["N", 1.0, 0.3333, 0.5002], ["Ga", 0.1667, 0.6667, 0.4561], ["Ga", 0.3333, 1.0, 0.4561], ["Ga", 0.1667, 0.1667, 0.4561], ["Ga", 0.3333, 0.5, 0.4561], ["Ga", 0.5, 0.8333, 0.4561], ["Ga", 0.5, 0.3333, 0.4561], ["Ga", 0.6667, 0.6667, 0.4561], ["Ga", 0.8333, 1.0, 0.4561], ["Ga", 0.6667, 0.1667, 0.4561], ["Ga", 0.8333, 0.5, 0.4561], ["Ga", 0.0, 0.8333, 0.4561], ["Ga", 1.0, 0.3333, 0.4561], ["N", 0.0, 0.5, 0.4417], ["N", 0.1667, 0.8333, 0.4417], ["N", 0.0, 0.0, 0.4417], ["N", 0.1667, 0.3333, 0.4417], ["N", 0.3333, 0.6667, 0.4417], ["N", 0.3333, 0.1667, 0.4417], ["N", 0.5, 0.5, 0.4417], ["N", 0.6667, 0.8333, 0.4417], ["N", 0.5, 0.0, 0.4417], ["N", 0.6667, 0.3333, 0.4417], ["N", 0.8333, 0.6667, 0.4417], ["N", 0.8333, 0.1667, 0.4417], ["Ga", 0.0, 0.5, 0.3977], ["Ga", 0.1667, 0.8333, 0.3977], ["Ga", 0.0, 0.0, 0.3977], ["Ga", 0.1667, 0.3333, 0.3977], ["Ga", 0.3333, 0.6667, 0.3977], ["Ga", 0.3333, 0.1667, 0.3977], ["Ga", 0.5, 0.5, 0.3977], ["Ga", 0.6667, 0.8333, 0.3977], ["Ga", 0.5, 0.0, 0.3977], ["Ga", 0.6667, 0.3333, 0.3977], ["Ga", 0.8333, 0.6667, 0.3977], ["Ga", 0.8333, 0.1667, 0.3977], ["N", 0.1667, 0.6667, 0.3833], ["N", 0.3333, 1.0, 0.3833], ["N", 0.1667, 0.1667, 0.3833], ["N", 0.3333, 0.5, 0.3833], ["N", 0.5, 0.8333, 0.3833], ["N", 0.5, 0.3333, 0.3833], ["N", 0.6667, 0.6667, 0.3833], ["N", 0.8333, 1.0, 0.3833], ["N", 0.6667, 0.1667, 0.3833], ["N", 0.8333, 0.5, 0.3833], ["N", 0.0, 0.8333, 0.3833], ["N", 1.0, 0.3333, 0.3833], ["H", 0.3333, 1.0, 0.3603], ["H", 0.1667, 0.1667, 0.3603], ["H", 0.3333, 0.5, 0.3603], ["H", 0.5, 0.8333, 0.3603], ["H", 0.6667, 0.6667, 0.3603], ["H", 0.6667, 0.1667, 0.3603], ["H", 0.8333, 0.5, 0.3603], ["H", 0.0, 0.8333, 0.3603], ["H", 1.0, 0.3333, 0.3603], ["Ga", 0.9986, 0.5035, 0.0005], ["Ga", 0.1679, 0.8398, 0.0022], ["Ga", 0.9989, 0.9989, 0.9992], ["Ga", 0.1718, 0.3364, 0.9988], ["Ga", 0.3341, 0.6684, 1.0], ["Ga", 0.336, 0.1681, 0.9962], ["Ga", 0.5085, 0.5076, 0.9997], ["Ga", 0.6715, 0.8337, 0.0008], ["Ga", 0.5024, 0.0011, 0.0004], ["Ga", 0.6668, 0.3331, 0.9997], ["Ga", 0.8323, 0.6668, 0.0047], ["Ga", 0.8368, 0.1663, 0.0021], ["N", 0.1668, 0.6699, 0.0144], ["N", 0.3371, 0.0056, 0.014], ["N", 0.1681, 0.1663, 0.0123], ["N", 0.3376, 0.5027, 0.0137], ["N", 0.5033, 0.8344, 0.0143], ["N", 0.4989, 0.3343, 0.0132], ["N", 0.6673, 0.6686, 0.0166], ["N", 0.8354, 0.9985, 0.0155], ["N", 0.6693, 0.1681, 0.0145], ["N", 0.8319, 0.4985, 0.0154], ["N", 1.0, 0.8362, 0.016], ["N", 0.0055, 0.339, 0.0141], ["Ga", 0.1668, 0.6669, 0.0585], ["Ga", 0.3344, 0.0018, 0.0582], ["Ga", 0.1673, 0.1665, 0.0573], ["Ga", 0.3341, 0.5003, 0.0579], ["Ga", 0.5006, 0.8335, 0.0583], ["Ga", 0.4993, 0.3331, 0.0576], ["Ga", 0.6658, 0.6667, 0.0596], ["Ga", 0.8338, 0.9992, 0.0589], ["Ga", 0.667, 0.167, 0.0584], ["Ga", 0.833, 0.4989, 0.059], ["Ga", 0.0003, 0.8346, 0.0593], ["Ga", 0.0015, 0.3345, 0.0582], ["N", 0.0, 0.5, 0.0729], ["N", 0.1667, 0.8333, 0.0729], ["N", 0.0, 0.0, 0.0729], ["N", 0.1667, 0.3333, 0.0729], ["N", 0.3333, 0.6667, 0.0729], ["N", 0.3333, 0.1667, 0.0729], ["N", 0.5, 0.5, 0.0729], ["N", 0.6667, 0.8333, 0.0729], ["N", 0.5, 0.0, 0.0729], ["N", 0.6667, 0.3333, 0.0729], ["N", 0.8333, 0.6667, 0.0729], ["N", 0.8333, 0.1667, 0.0729], ["Ga", 0.0, 0.5, 0.1169], ["Ga", 0.1667, 0.8333, 0.1169], ["Ga", 0.0, 0.0, 0.1169], ["Ga", 0.1667, 0.3333, 0.1169], ["Ga", 0.3333, 0.6667, 0.1169], ["Ga", 0.3333, 0.1667, 0.1169], ["Ga", 0.5, 0.5, 0.1169], ["Ga", 0.6667, 0.8333, 0.1169], ["Ga", 0.5, 0.0, 0.1169], ["Ga", 0.6667, 0.3333, 0.1169], ["Ga", 0.8333, 0.6667, 0.1169], ["Ga", 0.8333, 0.1667, 0.1169], ["N", 0.1667, 0.6667, 0.1313], ["N", 0.3333, 1.0, 0.1313], ["N", 0.1667, 0.1667, 0.1313], ["N", 0.3333, 0.5, 0.1313], ["N", 0.5, 0.8333, 0.1313], ["N", 0.5, 0.3333, 0.1313], ["N", 0.6667, 0.6667, 0.1313], ["N", 0.8333, 1.0, 0.1313], ["N", 0.6667, 0.1667, 0.1313], ["N", 0.8333, 0.5, 0.1313], ["N", 0.0, 0.8333, 0.1313], ["N", 1.0, 0.3333, 0.1313], ["Ga", 0.1667, 0.6667, 0.1754], ["Ga", 0.3333, 1.0, 0.1754], ["Ga", 0.1667, 0.1667, 0.1754], ["Ga", 0.3333, 0.5, 0.1754], ["Ga", 0.5, 0.8333, 0.1754], ["Ga", 0.5, 0.3333, 0.1754], ["Ga", 0.6667, 0.6667, 0.1754], ["Ga", 0.8333, 1.0, 0.1754], ["Ga", 0.6667, 0.1667, 0.1754], ["Ga", 0.8333, 0.5, 0.1754], ["Ga", 0.0, 0.8333, 0.1754], ["Ga", 1.0, 0.3333, 0.1754], ["N", 0.0, 0.5, 0.1898], ["N", 0.1667, 0.8333, 0.1898], ["N", 0.0, 0.0, 0.1898], ["N", 0.1667, 0.3333, 0.1898], ["N", 0.3333, 0.6667, 0.1898], ["N", 0.3333, 0.1667, 0.1898], ["N", 0.5, 0.5, 0.1898], ["N", 0.6667, 0.8333, 0.1898], ["N", 0.5, 0.0, 0.1898], ["N", 0.6667, 0.3333, 0.1898], ["N", 0.8333, 0.6667, 0.1898], ["N", 0.8333, 0.1667, 0.1898], ["Ga", 0.0, 0.5, 0.2338], ["Ga", 0.1667, 0.8333, 0.2338], ["Ga", 0.0, 0.0, 0.2338], ["Ga", 0.1667, 0.3333, 0.2338], ["Ga", 0.3333, 0.6667, 0.2338], ["Ga", 0.3333, 0.1667, 0.2338], ["Ga", 0.5, 0.5, 0.2338], ["Ga", 0.6667, 0.8333, 0.2338], ["Ga", 0.5, 0.0, 0.2338], ["Ga", 0.6667, 0.3333, 0.2338], ["Ga", 0.8333, 0.6667, 0.2338], ["Ga", 0.8333, 0.1667, 0.2338], ["N", 0.1667, 0.6667, 0.2482], ["N", 0.3333, 1.0, 0.2482], ["N", 0.1667, 0.1667, 0.2482], ["N", 0.3333, 0.5, 0.2482], ["N", 0.5, 0.8333, 0.2482], ["N", 0.5, 0.3333, 0.2482], ["N", 0.6667, 0.6667, 0.2482], ["N", 0.8333, 1.0, 0.2482], ["N", 0.6667, 0.1667, 0.2482], ["N", 0.8333, 0.5, 0.2482], ["N", 0.0, 0.8333, 0.2482], ["N", 1.0, 0.3333, 0.2482], ["H", 0.3333, 1.0, 0.2712], ["H", 0.1667, 0.1667, 0.2712], ["H", 0.3333, 0.5, 0.2712], ["H", 0.5, 0.8333, 0.2712], ["H", 0.6667, 0.6667, 0.2712], ["H", 0.6667, 0.1667, 0.2712], ["H", 0.8333, 0.5, 0.2712], ["H", 0.0, 0.8333, 0.2712], ["H", 1.0, 0.3333, 0.2712], ["Be", 0.3474, 0.9051, 0.8816], ["O", 0.0116, 0.0066, 0.6738], ["Be", 0.4707, 0.1414, 0.7973], ["Tb", 0.6249, 0.9905, 0.8546], ["Be", 0.825, 0.0433, 0.8025], ["O", 0.2352, 0.2254, 0.892], ["O", 0.3296, 0.6865, 0.9591], ["O", 0.2195, 0.6789, 0.7207], ["O", 0.9406, 0.1977, 0.7937], ["O", 0.6271, 0.115, 0.716], ["O", 0.1495, 0.1981, 0.7206], ["Be", 0.8916, 0.7876, 0.9007], ["O", 0.9145, 0.863, 0.7464], ["Be", 0.6337, 0.1726, 0.6817], ["O", 0.7313, 0.6812, 0.9099], ["O", 0.8525, 0.6462, 0.673], ["O", 0.7277, 0.6825, 0.8228], ["Tb", 0.806, 0.5182, 0.8123], ["Be", 0.9773, 0.798, 0.9515], ["Tb", 0.2976, 0.6293, 0.8656], ["O", 0.8064, 0.3119, 0.9083], ["Be", 0.7126, 0.8041, 0.8357], ["O", 0.9891, 0.7446, 0.9179], ["O", 0.588, 0.1979, 0.8621], ["Tb", 0.3799, 0.3806, 0.9317], ["Tb", 0.3424, 0.1845, 0.7372], ["Be", 0.4032, 0.7025, 0.7966], ["O", 0.8297, 0.6797, 0.963], ["O", 0.7987, 0.3131, 0.8194], ["O", 0.6833, 0.8208, 0.9587], ["O", 0.5542, 0.2982, 0.8133], ["O", 0.5164, 0.4828, 0.6728], ["O", 0.6681, 0.8144, 0.673], ["O", 0.1421, 0.3666, 0.8565], ["O", 0.5041, 0.999, 0.9591], ["O", 0.8182, 0.4782, 0.7211], ["O", 0.9155, 0.277, 0.7252], ["O", 0.1365, 0.8514, 0.9614], ["O", 0.3749, 0.825, 0.7895], ["Be", 0.6551, 0.3435, 0.8765], ["O", 0.4745, 0.0264, 0.6707], ["O", 0.1682, 0.1414, 0.8279], ["O", 0.3783, 0.8724, 0.8498], ["Tb", 0.9441, 0.4057, 0.8608], ["Be", 0.7895, 0.1448, 0.7062], ["O", 0.2073, 0.4634, 0.7624], ["O", 0.5605, 0.3629, 0.9011], ["O", 0.0972, 0.5291, 0.8979], ["O", 0.8708, 0.1567, 0.9626], ["Tb", 0.0016, 0.1132, 0.863], ["O", 0.192, 0.3499, 0.957], ["O", 0.8074, 0.9642, 0.8322], ["Be", 0.5188, 0.5342, 0.7071], ["O", 0.7864, 0.9971, 0.7149], ["O", 0.5649, 0.0661, 0.8117], ["O", 0.5279, 0.3796, 0.7197], ["O", 0.1414, 0.04, 0.7714], ["Be", 0.8882, 0.3075, 0.7931], ["O", 0.2956, 0.6445, 0.673], ["Tb", 0.1608, 0.0275, 0.9203], ["Tb", 0.2397, 0.364, 0.8068], ["O", 0.7344, 0.9543, 0.7765], ["Tb", 0.5218, 0.8401, 0.9345], ["Be", 0.1462, 0.1538, 0.6847], ["Be", 0.2012, 0.0632, 0.8033], ["Be", 0.0575, 0.8888, 0.7588], ["O", 0.5493, 0.5418, 0.9582], ["O", 0.9882, 0.5104, 0.9582], ["O", 0.1143, 0.7877, 0.7573], ["Be", 0.8743, 0.3901, 0.7375], ["Tb", 0.6983, 0.7244, 0.7693], ["O", 0.6364, 0.0278, 0.9043], ["Be", 0.6924, 0.6861, 0.9474], ["Tb", 0.1474, 0.4127, 0.7081], ["O", 0.9829, 0.9762, 0.9557], ["O", 0.9213, 0.4305, 0.7712], ["O", 0.2901, 0.1257, 0.6759], ["Tb", 0.5922, 0.568, 0.8686], ["O", 0.1591, 0.297, 0.6705], ["O", 0.8367, 0.1739, 0.8643], ["O", 0.6652, 0.3338, 0.9585], ["Be", 0.5543, 0.3754, 0.6855], ["Be", 0.48, 0.979, 0.7038], ["O", 0.4789, 0.6606, 0.7738], ["O", 0.9799, 0.9313, 0.8869], ["Be", 0.6465, 0.8926, 0.6989], ["Be", 0.3025, 0.9837, 0.6828], ["Be", 0.5316, 0.3752, 0.785], ["O", 0.3447, 0.7923, 0.9024], ["O", 0.6729, 0.5008, 0.7718], ["Be", 0.8851, 0.5409, 0.6899], ["O", 0.6685, 0.6371, 0.7237], ["O", 0.7726, 0.1666, 0.6715], ["Be", 0.2208, 0.8154, 0.7316], ["O", 0.4842, 0.1433, 0.764], ["O", 0.0231, 0.5812, 0.8246], ["Tb", 0.8477, 0.8166, 0.6972], ["O", 0.6339, 0.31, 0.6712], ["Tb", 0.7941, 0.5042, 0.928], ["O", 0.3227, 0.0365, 0.8142], ["O", 0.2933, 0.5902, 0.8171], ["Be", 0.3838, 0.9281, 0.8167], ["O", 0.396, 0.3958, 0.8463], ["O", 0.3422, 0.1757, 0.9533], ["O", 0.3893, 0.5573, 0.718], ["Be", 0.371, 0.6931, 0.7058], ["Be", 0.6395, 0.224, 0.8272], ["Tb", 0.3701, 0.1859, 0.8547], ["Be", 0.2792, 0.372, 0.8723], ["Be", 0.9032, 0.0584, 0.9436], ["O", 0.927, 0.1322, 0.912], ["Be", 0.6824, 0.4914, 0.7342], ["Tb", 0.1644, 0.6952, 0.9331], ["O", 0.3337, 0.0262, 0.8948], ["Tb", 0.1354, 0.6162, 0.7812], ["Tb", 0.0125, 0.3453, 0.9341], ["Tb", 0.5585, 0.992, 0.7602], ["Tb", 0.5476, 0.1613, 0.9259], ["Be", 0.1737, 0.6788, 0.6838], ["O", 0.3813, 0.3345, 0.777], ["O", 0.4997, 0.8481, 0.713], ["O", 0.5801, 0.762, 0.8561], ["O", 0.0174, 0.5325, 0.6763], ["Be", 0.3644, 0.5486, 0.7527], ["O", 0.7675, 0.4849, 0.8638], ["O", 0.3323, 0.9638, 0.7186], ["O", 0.3799, 0.5146, 0.8936], ["Be", 0.7954, 0.1555, 0.8991], ["O", 0.1893, 0.8268, 0.6722], ["Tb", 0.9594, 0.0945, 0.7479]]}, "structure_after_r2scan": {"lattice_angstrom": [[9.567, 5.524, 0.0], [-9.567, 5.524, 0.0], [0.0, 0.0, 44.43]], "sites_fractional": [["Ga", 0.0005, 0.4998, 0.6329], ["Ga", 0.1634, 0.8295, 0.6306], ["Ga", 0.0003, 0.0012, 0.6319], ["Ga", 0.166, 0.3295, 0.6299], ["Ga", 0.3305, 0.663, 0.6315], ["Ga", 0.3272, 0.162, 0.6329], ["Ga", 0.5002, 0.4989, 0.6319], ["Ga", 0.666, 0.8308, 0.6316], ["Ga", 0.4943, 0.9984, 0.6295], ["Ga", 0.6606, 0.3282, 0.6292], ["Ga", 0.8332, 0.6596, 0.6313], ["Ga", 0.8265, 0.1651, 0.6321], ["N", 0.1642, 0.6633, 0.6165], ["N", 0.3277, 0.998, 0.6162], ["N", 0.1655, 0.1631, 0.6159], ["N", 0.3341, 0.4994, 0.6172], ["N", 0.498, 0.8311, 0.618], ["N", 0.4929, 0.3288, 0.617], ["N", 0.6681, 0.6648, 0.6173], ["N", 0.832, 0.0004, 0.6178], ["N", 0.6614, 0.1629, 0.6154], ["N", 0.8323, 0.494, 0.6171], ["N", 0.9969, 0.831, 0.6175], ["N", 0.9971, 0.3322, 0.6182], ["Ga", 0.1662, 0.6661, 0.573], ["Ga", 0.3324, 0.0005, 0.5729], ["Ga", 0.167, 0.1658, 0.5728], ["Ga", 0.334, 0.5002, 0.5733], ["Ga", 0.4998, 0.833, 0.5734], ["Ga", 0.498, 0.3323, 0.5732], ["Ga", 0.6671, 0.6664, 0.5734], ["Ga", 0.8336, 0.0005, 0.5737], ["Ga", 0.6663, 0.1663, 0.5724], ["Ga", 0.8339, 0.4995, 0.5731], ["Ga", 0.9997, 0.8335, 0.5734], ["Ga", 0.9992, 0.3335, 0.5737], ["N", 0.0, 0.5, 0.5586], ["N", 0.1667, 0.8333, 0.5586], ["N", 0.0, 0.0, 0.5586], ["N", 0.1667, 0.3333, 0.5586], ["N", 0.3333, 0.6667, 0.5586], ["N", 0.3333, 0.1667, 0.5586], ["N", 0.5, 0.5, 0.5586], ["N", 0.6667, 0.8333, 0.5586], ["N", 0.5, 0.0, 0.5586], ["N", 0.6667, 0.3333, 0.5586], ["N", 0.8333, 0.6667, 0.5586], ["N", 0.8333, 0.1667, 0.5586], ["Ga", 0.0, 0.5, 0.5146], ["Ga", 0.1667, 0.8333, 0.5146], ["Ga", 0.0, 0.0, 0.5146], ["Ga", 0.1667, 0.3333, 0.5146], ["Ga", 0.3333, 0.6667, 0.5146], ["Ga", 0.3333, 0.1667, 0.5146], ["Ga", 0.5, 0.5, 0.5146], ["Ga", 0.6667, 0.8333, 0.5146], ["Ga", 0.5, 0.0, 0.5146], ["Ga", 0.6667, 0.3333, 0.5146], ["Ga", 0.8333, 0.6667, 0.5146], ["Ga", 0.8333, 0.1667, 0.5146], ["N", 0.1667, 0.6667, 0.5002], ["N", 0.3333, 1.0, 0.5002], ["N", 0.1667, 0.1667, 0.5002], ["N", 0.3333, 0.5, 0.5002], ["N", 0.5, 0.8333, 0.5002], ["N", 0.5, 0.3333, 0.5002], ["N", 0.6667, 0.6667, 0.5002], ["N", 0.8333, 1.0, 0.5002], ["N", 0.6667, 0.1667, 0.5002], ["N", 0.8333, 0.5, 0.5002], ["N", 0.0, 0.8333, 0.5002], ["N", 1.0, 0.3333, 0.5002], ["Ga", 0.1667, 0.6667, 0.4561], ["Ga", 0.3333, 1.0, 0.4561], ["Ga", 0.1667, 0.1667, 0.4561], ["Ga", 0.3333, 0.5, 0.4561], ["Ga", 0.5, 0.8333, 0.4561], ["Ga", 0.5, 0.3333, 0.4561], ["Ga", 0.6667, 0.6667, 0.4561], ["Ga", 0.8333, 1.0, 0.4561], ["Ga", 0.6667, 0.1667, 0.4561], ["Ga", 0.8333, 0.5, 0.4561], ["Ga", 0.0, 0.8333, 0.4561], ["Ga", 1.0, 0.3333, 0.4561], ["N", 0.0, 0.5, 0.4417], ["N", 0.1667, 0.8333, 0.4417], ["N", 0.0, 0.0, 0.4417], ["N", 0.1667, 0.3333, 0.4417], ["N", 0.3333, 0.6667, 0.4417], ["N", 0.3333, 0.1667, 0.4417], ["N", 0.5, 0.5, 0.4417], ["N", 0.6667, 0.8333, 0.4417], ["N", 0.5, 0.0, 0.4417], ["N", 0.6667, 0.3333, 0.4417], ["N", 0.8333, 0.6667, 0.4417], ["N", 0.8333, 0.1667, 0.4417], ["Ga", 0.0, 0.5, 0.3977], ["Ga", 0.1667, 0.8333, 0.3977], ["Ga", 0.0, 0.0, 0.3977], ["Ga", 0.1667, 0.3333, 0.3977], ["Ga", 0.3333, 0.6667, 0.3977], ["Ga", 0.3333, 0.1667, 0.3977], ["Ga", 0.5, 0.5, 0.3977], ["Ga", 0.6667, 0.8333, 0.3977], ["Ga", 0.5, 0.0, 0.3977], ["Ga", 0.6667, 0.3333, 0.3977], ["Ga", 0.8333, 0.6667, 0.3977], ["Ga", 0.8333, 0.1667, 0.3977], ["N", 0.1667, 0.6667, 0.3833], ["N", 0.3333, 1.0, 0.3833], ["N", 0.1667, 0.1667, 0.3833], ["N", 0.3333, 0.5, 0.3833], ["N", 0.5, 0.8333, 0.3833], ["N", 0.5, 0.3333, 0.3833], ["N", 0.6667, 0.6667, 0.3833], ["N", 0.8333, 1.0, 0.3833], ["N", 0.6667, 0.1667, 0.3833], ["N", 0.8333, 0.5, 0.3833], ["N", 0.0, 0.8333, 0.3833], ["N", 1.0, 0.3333, 0.3833], ["H", 0.3333, 1.0, 0.3603], ["H", 0.1667, 0.1667, 0.3603], ["H", 0.3333, 0.5, 0.3603], ["H", 0.5, 0.8333, 0.3603], ["H", 0.6667, 0.6667, 0.3603], ["H", 0.6667, 0.1667, 0.3603], ["H", 0.8333, 0.5, 0.3603], ["H", 0.0, 0.8333, 0.3603], ["H", 1.0, 0.3333, 0.3603], ["Ga", 0.9997, 0.5046, 0.0004], ["Ga", 0.1692, 0.8415, 0.0024], ["Ga", 0.0001, 0.0003, 0.9993], ["Ga", 0.1738, 0.3374, 0.9988], ["Ga", 0.3353, 0.6693, 0.9999], ["Ga", 0.3373, 0.1691, 0.9962], ["Ga", 0.5102, 0.5089, 0.9998], ["Ga", 0.6732, 0.8349, 0.001], ["Ga", 0.5036, 0.002, 0.0003], ["Ga", 0.6675, 0.334, 0.9996], ["Ga", 0.8337, 0.6678, 0.0048], ["Ga", 0.8378, 0.1674, 0.0019], ["N", 0.1682, 0.6713, 0.0143], ["N", 0.3388, 0.0068, 0.014], ["N", 0.1696, 0.1671, 0.0125], ["N", 0.3393, 0.504, 0.0138], ["N", 0.5046, 0.8353, 0.0143], ["N", 0.5, 0.3354, 0.0132], ["N", 0.669, 0.6699, 0.0168], ["N", 0.8371, 0.0003, 0.0155], ["N", 0.6704, 0.169, 0.0144], ["N", 0.833, 0.4994, 0.0154], ["N", 0.0011, 0.8376, 0.0161], ["N", 0.0071, 0.3401, 0.0139], ["Ga", 0.1669, 0.6671, 0.0584], ["Ga", 0.3347, 0.0022, 0.0581], ["Ga", 0.1675, 0.1666, 0.0573], ["Ga", 0.3343, 0.5005, 0.0579], ["Ga", 0.5008, 0.8337, 0.0582], ["Ga", 0.4994, 0.3332, 0.0575], ["Ga", 0.6659, 0.6669, 0.0597], ["Ga", 0.834, 0.9995, 0.0589], ["Ga", 0.6671, 0.1671, 0.0583], ["Ga", 0.833, 0.4989, 0.059], ["Ga", 0.0003, 0.8348, 0.0594], ["Ga", 0.0018, 0.3347, 0.0581], ["N", 0.0, 0.5, 0.0729], ["N", 0.1667, 0.8333, 0.0729], ["N", 0.0, 0.0, 0.0729], ["N", 0.1667, 0.3333, 0.0729], ["N", 0.3333, 0.6667, 0.0729], ["N", 0.3333, 0.1667, 0.0729], ["N", 0.5, 0.5, 0.0729], ["N", 0.6667, 0.8333, 0.0729], ["N", 0.5, 0.0, 0.0729], ["N", 0.6667, 0.3333, 0.0729], ["N", 0.8333, 0.6667, 0.0729], ["N", 0.8333, 0.1667, 0.0729], ["Ga", 0.0, 0.5, 0.1169], ["Ga", 0.1667, 0.8333, 0.1169], ["Ga", 0.0, 0.0, 0.1169], ["Ga", 0.1667, 0.3333, 0.1169], ["Ga", 0.3333, 0.6667, 0.1169], ["Ga", 0.3333, 0.1667, 0.1169], ["Ga", 0.5, 0.5, 0.1169], ["Ga", 0.6667, 0.8333, 0.1169], ["Ga", 0.5, 0.0, 0.1169], ["Ga", 0.6667, 0.3333, 0.1169], ["Ga", 0.8333, 0.6667, 0.1169], ["Ga", 0.8333, 0.1667, 0.1169], ["N", 0.1667, 0.6667, 0.1313], ["N", 0.3333, 1.0, 0.1313], ["N", 0.1667, 0.1667, 0.1313], ["N", 0.3333, 0.5, 0.1313], ["N", 0.5, 0.8333, 0.1313], ["N", 0.5, 0.3333, 0.1313], ["N", 0.6667, 0.6667, 0.1313], ["N", 0.8333, 1.0, 0.1313], ["N", 0.6667, 0.1667, 0.1313], ["N", 0.8333, 0.5, 0.1313], ["N", 0.0, 0.8333, 0.1313], ["N", 1.0, 0.3333, 0.1313], ["Ga", 0.1667, 0.6667, 0.1754], ["Ga", 0.3333, 1.0, 0.1754], ["Ga", 0.1667, 0.1667, 0.1754], ["Ga", 0.3333, 0.5, 0.1754], ["Ga", 0.5, 0.8333, 0.1754], ["Ga", 0.5, 0.3333, 0.1754], ["Ga", 0.6667, 0.6667, 0.1754], ["Ga", 0.8333, 1.0, 0.1754], ["Ga", 0.6667, 0.1667, 0.1754], ["Ga", 0.8333, 0.5, 0.1754], ["Ga", 0.0, 0.8333, 0.1754], ["Ga", 1.0, 0.3333, 0.1754], ["N", 0.0, 0.5, 0.1898], ["N", 0.1667, 0.8333, 0.1898], ["N", 0.0, 0.0, 0.1898], ["N", 0.1667, 0.3333, 0.1898], ["N", 0.3333, 0.6667, 0.1898], ["N", 0.3333, 0.1667, 0.1898], ["N", 0.5, 0.5, 0.1898], ["N", 0.6667, 0.8333, 0.1898], ["N", 0.5, 0.0, 0.1898], ["N", 0.6667, 0.3333, 0.1898], ["N", 0.8333, 0.6667, 0.1898], ["N", 0.8333, 0.1667, 0.1898], ["Ga", 0.0, 0.5, 0.2338], ["Ga", 0.1667, 0.8333, 0.2338], ["Ga", 0.0, 0.0, 0.2338], ["Ga", 0.1667, 0.3333, 0.2338], ["Ga", 0.3333, 0.6667, 0.2338], ["Ga", 0.3333, 0.1667, 0.2338], ["Ga", 0.5, 0.5, 0.2338], ["Ga", 0.6667, 0.8333, 0.2338], ["Ga", 0.5, 0.0, 0.2338], ["Ga", 0.6667, 0.3333, 0.2338], ["Ga", 0.8333, 0.6667, 0.2338], ["Ga", 0.8333, 0.1667, 0.2338], ["N", 0.1667, 0.6667, 0.2482], ["N", 0.3333, 1.0, 0.2482], ["N", 0.1667, 0.1667, 0.2482], ["N", 0.3333, 0.5, 0.2482], ["N", 0.5, 0.8333, 0.2482], ["N", 0.5, 0.3333, 0.2482], ["N", 0.6667, 0.6667, 0.2482], ["N", 0.8333, 1.0, 0.2482], ["N", 0.6667, 0.1667, 0.2482], ["N", 0.8333, 0.5, 0.2482], ["N", 0.0, 0.8333, 0.2482], ["N", 1.0, 0.3333, 0.2482], ["H", 0.3333, 1.0, 0.2712], ["H", 0.1667, 0.1667, 0.2712], ["H", 0.3333, 0.5, 0.2712], ["H", 0.5, 0.8333, 0.2712], ["H", 0.6667, 0.6667, 0.2712], ["H", 0.6667, 0.1667, 0.2712], ["H", 0.8333, 0.5, 0.2712], ["H", 0.0, 0.8333, 0.2712], ["H", 1.0, 0.3333, 0.2712], ["Be", 0.3525, 0.9052, 0.8812], ["O", 0.0144, 0.0114, 0.6734], ["Be", 0.4758, 0.1424, 0.797], ["Tb", 0.6309, 0.9895, 0.8541], ["Be", 0.8357, 0.0483, 0.8025], ["O", 0.2397, 0.2261, 0.8915], ["O", 0.3311, 0.6847, 0.959], ["O", 0.2231, 0.6815, 0.7202], ["O", 0.9518, 0.2035, 0.7938], ["O", 0.6297, 0.1186, 0.7155], ["O", 0.1546, 0.2029, 0.7199], ["Be", 0.8927, 0.7896, 0.9011], ["O", 0.9198, 0.8665, 0.7459], ["Be", 0.6371, 0.1749, 0.6811], ["O", 0.7332, 0.6813, 0.9103], ["O", 0.8549, 0.6466, 0.6726], ["O", 0.7364, 0.6846, 0.8223], ["Tb", 0.8118, 0.5181, 0.8114], ["Be", 0.9798, 0.8004, 0.9519], ["Tb", 0.295, 0.6259, 0.8653], ["O", 0.8064, 0.3111, 0.9077], ["Be", 0.7252, 0.8073, 0.8358], ["O", 0.9925, 0.7501, 0.9182], ["O", 0.5942, 0.1989, 0.8621], ["Tb", 0.3848, 0.3821, 0.9316], ["Tb", 0.3461, 0.185, 0.7362], ["Be", 0.4104, 0.7058, 0.7962], ["O", 0.8331, 0.6814, 0.9632], ["O", 0.8022, 0.3108, 0.8189], ["O", 0.6872, 0.8214, 0.9592], ["O", 0.5588, 0.2986, 0.8131], ["O", 0.5218, 0.4864, 0.6724], ["O", 0.6722, 0.8183, 0.6728], ["O", 0.1477, 0.3705, 0.8568], ["O", 0.5051, 0.9971, 0.9589], ["O", 0.8214, 0.4794, 0.7206], ["O", 0.918, 0.2789, 0.7249], ["O", 0.1385, 0.8544, 0.9618], ["O", 0.3803, 0.8272, 0.789], ["Be", 0.6619, 0.3436, 0.8769], ["O", 0.4771, 0.0288, 0.6703], ["O", 0.1735, 0.1418, 0.8273], ["O", 0.3823, 0.8727, 0.8494], ["Tb", 0.9456, 0.4052, 0.8609], ["Be", 0.7922, 0.1477, 0.7061], ["O", 0.2139, 0.4672, 0.7614], ["O", 0.5659, 0.3642, 0.9007], ["O", 0.0978, 0.531, 0.8982], ["O", 0.8697, 0.1582, 0.9623], ["Tb", 0.0085, 0.1163, 0.8627], ["O", 0.1954, 0.3493, 0.9571], ["O", 0.8184, 0.9669, 0.8317], ["Be", 0.523, 0.5373, 0.7067], ["O", 0.7875, 0.9995, 0.7151], ["O", 0.5679, 0.067, 0.8116], ["O", 0.5321, 0.3819, 0.7191], ["O", 0.147, 0.0438, 0.7707], ["Be", 0.8949, 0.3099, 0.7929], ["O", 0.2979, 0.6463, 0.6725], ["Tb", 0.1631, 0.0277, 0.9204], ["Tb", 0.243, 0.3647, 0.8061], ["O", 0.7425, 0.9607, 0.7767], ["Tb", 0.5255, 0.839, 0.9343], ["Be", 0.1496, 0.1579, 0.6842], ["Be", 0.2072, 0.0657, 0.8024], ["Be", 0.0626, 0.8925, 0.7584], ["O", 0.5534, 0.5436, 0.9584], ["O", 0.9893, 0.5124, 0.9581], ["O", 0.1179, 0.7903, 0.7565], ["Be", 0.8767, 0.3913, 0.7374], ["Tb", 0.7053, 0.7267, 0.7694], ["O", 0.6411, 0.0275, 0.904], ["Be", 0.6961, 0.6872, 0.948], ["Tb", 0.1509, 0.4168, 0.7076], ["O", 0.9849, 0.9794, 0.956], ["O", 0.9243, 0.432, 0.7709], ["O", 0.2925, 0.1271, 0.6756], ["Tb", 0.5969, 0.5675, 0.8677], ["O", 0.1639, 0.3007, 0.6699], ["O", 0.8411, 0.1734, 0.8644], ["O", 0.6671, 0.3347, 0.9586], ["Be", 0.5598, 0.3792, 0.685], ["Be", 0.483, 0.9827, 0.7036], ["O", 0.4852, 0.6662, 0.7727], ["O", 0.9798, 0.9318, 0.8869], ["Be", 0.6493, 0.8956, 0.6986], ["Be", 0.3053, 0.986, 0.6823], ["Be", 0.5361, 0.3724, 0.7841], ["O", 0.3486, 0.7918, 0.9019], ["O", 0.6766, 0.4995, 0.7711], ["Be", 0.8882, 0.5417, 0.6894], ["O", 0.6719, 0.6386, 0.7236], ["O", 0.7751, 0.1673, 0.6712], ["Be", 0.2245, 0.8175, 0.731], ["O", 0.4923, 0.1485, 0.7637], ["O", 0.0301, 0.5771, 0.8244], ["Tb", 0.8513, 0.8185, 0.6968], ["O", 0.6376, 0.3121, 0.6707], ["Tb", 0.7975, 0.5059, 0.928], ["O", 0.3272, 0.0371, 0.8132], ["O", 0.3011, 0.5927, 0.8164], ["Be", 0.39, 0.9301, 0.8163], ["O", 0.3992, 0.3959, 0.8459], ["O", 0.3452, 0.176, 0.9533], ["O", 0.3949, 0.5618, 0.7172], ["Be", 0.3751, 0.6962, 0.7051], ["Be", 0.6441, 0.2248, 0.8272], ["Tb", 0.3748, 0.1857, 0.8544], ["Be", 0.285, 0.3735, 0.8721], ["Be", 0.9068, 0.0619, 0.9438], ["O", 0.9326, 0.1355, 0.9121], ["Be", 0.6858, 0.4925, 0.7338], ["Tb", 0.1681, 0.6996, 0.9331], ["O", 0.3368, 0.0251, 0.8945], ["Tb", 0.143, 0.6191, 0.7806], ["Tb", 0.0178, 0.3488, 0.9339], ["Tb", 0.565, 0.9939, 0.7598], ["Tb", 0.5522, 0.1612, 0.9255], ["Be", 0.1765, 0.6805, 0.6832], ["O", 0.3863, 0.335, 0.7764], ["O", 0.5022, 0.8514, 0.7124], ["O", 0.5918, 0.7649, 0.8558], ["O", 0.0206, 0.5339, 0.6759], ["Be", 0.371, 0.5533, 0.7518], ["O", 0.7725, 0.4842, 0.8633], ["O", 0.3352, 0.9665, 0.7182], ["O", 0.3841, 0.515, 0.893], ["Be", 0.7998, 0.1554, 0.899], ["O", 0.1918, 0.8286, 0.6719], ["Tb", 0.965, 0.0988, 0.7476]]}, "definitions": "The barrier for holes is the channel's valence edge less the insulator's, and that for electrons is the insulator's conduction edge less the channel's. By our own rule, the glass's valence edge passes over one filled level for every 20 anions, which in oxides usually puts it 0.2 to 0.7 eV under the highest, and with nitrogen can put it further. Its conduction edge passes over up to as many empty levels that are spread over fewer than ten atoms.", "run_times": ["r²SCAN and HSE06 on the channel's crystal in our DFT code (4 atoms): 11 s on 16 vCPUs (Intel Xeon).", "melt, quench and vibrations of the glass with PET-MAD, 6 runs (121 atoms): 1,075 to 2,117 s each on 4 vCPUs (Intel Xeon).", "r²SCAN relaxation of the glass in our DFT code, 6 runs (121 atoms): 95 to 369 s each on 16 vCPUs (AMD EPYC, Intel Xeon).", "levels of the glass in our DFT code, once with HSE06 and twice with dielectric-dependent PBE0, 6 runs (121 atoms): 212 to 403 s each on 16 vCPUs (AMD EPYC, Intel Xeon).", "melt and quench of the insulator on the channel with PET-MAD, 10 runs (298 atoms): 808 to 1,877 s each on 16 vCPUs (AMD EPYC, Intel Xeon).", "r²SCAN relaxation of the stack in our DFT code, 10 runs (388 atoms): 282 to 616 s each on 16 vCPUs (AMD EPYC, Intel Xeon)."]}